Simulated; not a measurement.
{"formula": "Rb2Sc2In2O7", "space_group": "P-31m", "property": "refractive index and optical absorption", "method": {"name": "r²SCAN by independent particles, moved to HSE06's gap, without excitons, local fields, phonons or spin–orbit coupling", "program": "dft", "known_error": "In our tests on 54 crystals with direct gaps over 1.2 eV, it missed the refractive index measured below the gap by 3% on average, while Abbe numbers were about a quarter too high, and absorption near the edge was often only half the measured."}, "notes": ["The remaining notes are on the crystal's structure and ground state.", "The gap in r²SCAN is typically 20 to 30% too narrow, by our tests."], "values": {"refractive_index_at_long_wavelengths": 1.89, "electronic_permittivity": 3.59, "refractive_index_at_589_nm": 1.94, "refractive_index_at_589_nm_by_polarisation": {"across c": 1.96, "along c": 1.9}, "birefringence_at_long_wavelengths": 0.053, "birefringence_at_589_nm": 0.061, "abbe_number": 29, "onset_of_direct_absorption_at_1_per_μm_eV": 4.22, "onset_above_band_gap_eV": 0.01, "onset_of_direct_absorption_at_10_per_μm_eV": 4.66, "direct_absorption_at_589_nm_per_μm": 0, "efficiency_of_an_ideal_solar_cell_0.5_μm_thick_by_direct_absorption_percent": 0.0}, "structure": {"cell": {"a": 5.562, "c": 7.334}, "sites": [["Rb", "2c", "1/3", "2/3", 0], ["Sc", "2d", "1/3", "2/3", 0.5], ["In", "2e", 0, 0, 0.2774], ["O", "1a", 0, 0, 0], ["O", "6k", 0.3615, 0, 0.3412]], "relaxed_in": "r²SCAN", "starting_structure": "a calculated one, made by putting other elements into a structure from the Materials Project or the Crystallography Open Database and relaxing it with the learned potential PET-OMat"}, "ground_state": {"method": "r²SCAN", "program": "dft", "energy_above_hull_meV_per_atom": 30, "magnetic_order": "none"}, "notes_on_the_results": {"notes": ["Every transition is moved up by 0.98 eV, which makes the least direct gap 4.21 eV, as in HSE06. That is also its band gap.", "The transition across r²SCAN's least direct gap, at Γ, is allowed: its Kane energy 2|p|²/m is 3.70 eV, as a mean over polarisations (5.5 across c and 0.00 along c). That is summed over the 2 transitions within about 0.03 eV of the lowest. Another strong transition lies only 0.05 eV higher, and isn't counted.", "The polarisations' onsets lie close together: their spread, from where one reaches 1 per μm to where all do, is 0.05 eV.", "Up to 11 eV, the mean ε₂, smoothed by 0.1 eV, has peaks of 1.8 at 5.6 eV, 3.0 at 6.5 eV, 4.1 at 7.5 eV and 4.7 at 9.8 eV.", "The onsets share the error of HSE06's gap. In our tests on crystals other than halides to which it gave 4 to 6 eV, HSE06 missed 14 measured band gaps by 0.4 eV on average, nearly always too narrow, and 28 edges of absorption by as much, either way."]}, "run_times": {"this_property": ["HSE06 single point (13 atoms, 24 k-points): 6 s on 16 vCPUs (AMD EPYC).", "r²SCAN single point with independent-particle optics (13 atoms, 81 k-points, 106 bands, k·p interpolation between the k-points): 29 s on 4 vCPUs (Intel Xeon 6975P-C).", "r²SCAN single point with independent-particle optics (13 atoms, 81 k-points, 1 k-point for the optics, 32 empty bands): 20 s on 4 vCPUs (Intel Xeon Platinum 8488C).", "Together these used 4.9 vCPU-minutes."]}}